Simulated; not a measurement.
{"formula": "Y2FeRuSi2", "space_group": "P-4m2", "property": "orbital make-up of the electronic states", "method": {"name": "r²SCAN, with Löwdin's projections of the states", "program": "our DFT code", "known_error": "In our tests on 61 crystals, our DFT code and VASP agreed within 0.05 eV on a centre and 1 point on a share nine times in ten, but another choice of orbitals often changes a share by 10 to 60% of itself, and typically moves a centre by 0.1 eV, or by 0.3 for an early metal's d and 0.7 for a metal's p."}, "notes": ["Our DFT code projects the states on free atoms' orbitals, made orthogonal by Löwdin's method, and our own script averages over energy, so counts and shares are approximate.", "A shell's centre is the mean energy of the middle 80% of its filled states, over all its element's atoms, and its marks are the means around their 10% and 90% points. Its count includes its share of the bonds, so a formally empty shell has one too.", "Energies are from the Fermi level, and states are counted down to −12 eV, or −17 for Y 4d and Si 3p. A shell may have gaps between its marks, so its centre is a mean and needn't be a level. Weight in a distant band can pull a mark far out, and the centre too.", "Densities of states are of both spins, and are converged to about 5%, except beside narrow peaks and in dips. Those at the Fermi level are averaged over about 0.1 eV, so beside a steep edge they take in its tail.", "The rest of the states lies in shells that aren't named, such as most elements' outer s, or in no orbital, as between the atoms. Most metals' empty p shells aren't projected on, so their neighbours' counts and shares take in part of that weight.", "The d shell of Y is wide enough to take in part of the neighbours' states, so its weight in the filled states and at the Fermi level can be too high.", "The remaining notes are on the crystal's structure and ground state.", "r²SCAN puts the magnetic metals Cr, Fe and Co too low in energy beside many of their compounds, so one that has been made can seem unstable, most of all where that element is among its competing phases.", "r²SCAN can give a metal moments that are too large, or that the real one lacks, and can choose the wrong order."], "caution": "The crystal's structure or ground state is in some doubt; see the notes after the results.", "structure": {"cell": {"a": 3.965, "c": 7.079}, "sites": [["Y", "2g", 0, 0.5, 0.3324], ["Fe", "1a", 0, 0, 0], ["Ru", "1b", 0.5, 0.5, 0], ["Si", "2g", 0, 0.5, 0.7984]], "relaxed_in": "r²SCAN", "starting_structure": "a calculated one from the Open Quantum Materials Database"}, "values": {"filled_shells": {"Y 4d": {"electrons_per_atom": 2.1, "centre_eV": -2.03, "lower_mark_eV": -6.4, "upper_mark_eV": -0.3}, "Fe 3d": {"electrons_per_atom": 6.7, "centre_eV": -2.78, "lower_mark_eV": -4.5, "upper_mark_eV": -0.7}, "Ru 4d": {"electrons_per_atom": 7.5, "centre_eV": -2.63, "lower_mark_eV": -5.0, "upper_mark_eV": -0.8}, "Si 3p": {"electrons_per_atom": 3.1, "centre_eV": -3.03, "lower_mark_eV": -4.9, "upper_mark_eV": -0.9}}, "states_at_the_fermi_level_per_eV_per_atom": 0.47, "mean_states_per_eV_per_atom_in_ranges_from_the_fermi_level": {"−1.5 to 0 eV": 0.79, "−0.3 to 0 eV": 0.71, "0 to 0.3 eV": 0.55, "0 to 1.5 eV": 0.7}, "shares_at_the_fermi_level_percent": {"Y 4d": 41, "Fe 3d": 19, "Ru 4d": 16, "Si 3p": 12, "the rest": 12}, "states_at_the_fermi_level_per_eV_per_atom_of_its_element": {"Y 4d": 0.58, "Fe 3d": 0.53, "Ru 4d": 0.46, "Si 3p": 0.17}}, "ground_state": {"method": "r²SCAN", "program": "our DFT code", "energy_above_hull_meV_per_atom": 72, "magnetic_order": "ferrimagnetic"}, "notes_on_the_results": {"notes": ["Within 1.5 eV of the Fermi level the density of states, per eV and atom and averaged over about 0.1 eV, is highest (1.12) at +0.80 eV. It stays above half of that from +0.48 to +1.18 eV. Within 1.5 eV of the Fermi level it is lowest (0.45) at +0.05 eV.", "The remaining notes are on the crystal's structure and ground state.", "In its magnetic order, a distortion shifts atoms by up to 0.04 Å, which is averaged out in the structure that is given."]}, "run_times": {"this_property": ["Our DFT code, r²SCAN single point with density of states (12 atoms, 225 k-points, 1,700-point k-mesh for the density of states, spin-polarised): 2.0 min on 16 vCPUs (AMD EPYC)."]}}